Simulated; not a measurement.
{"material": "amorphous Si₇₉N₁₆H₅ at 2.418 g/cm³", "nominal_atomic_percent": {"H": 5.0, "N": 16.0, "Si": 79.0}, "how_its_cells_were_made": "Learned potentials (NEPs) cooled 6 melts of about 105 atoms (starting temperature 2800 to 3200 K) at 6.5 to 390 K/ps, at the stated density. Of several coolings of each, the amorphous one of lowest energy was annealed by the learned potential PET-MAD. The amorphous ones were 6 from NEP89. VASP, in r²SCAN+rVV10 without spin, then relaxed each glass's atoms at 0 K. Springs hindered gas molecules from forming while it was hot. The density is an input. So fast a quench leaves far more dangling bonds than a real film has, and the composition may really crystallise or unmix.", "cell": "Number 3 of 6. One cell's values scatter about the glass's.", "atoms_in_the_cell": {"H": 6, "N": 16, "Si": 82}, "structure": {"method": "A learned potential's quench, last relaxed in r²SCAN+rVV10 by our DFT code.", "cubic_cell_side_angstrom": 12.027, "positions_angstrom": {"H": [[5.88, 10.85, 11.76], [11.99, 11.01, 10.89], [9.0, 2.53, 11.8], [3.0, 10.37, 4.56], [9.27, 7.48, 3.79], [0.64, 6.82, 10.6]], "N": [[0.57, 10.8, 3.03], [4.12, 2.38, 6.3], [1.47, 7.11, 6.98], [2.97, 2.97, 8.8], [11.59, 8.15, 2.57], [2.58, 4.63, 6.59], [10.26, 9.9, 4.28], [3.35, 4.08, 11.47], [11.46, 6.62, 4.83], [2.36, 5.53, 9.22], [1.19, 9.35, 0.81], [1.68, 0.01, 0.64], [0.79, 8.85, 4.96], [0.88, 3.38, 10.6], [8.62, 0.24, 4.88], [7.15, 7.73, 7.18]], "Si": [[5.01, 8.4, 0.21], [1.47, 3.35, 2.0], [1.14, 11.31, 7.03], [4.3, 5.55, 11.73], [0.14, 7.66, 6.0], [7.78, 9.97, 2.55], [0.31, 1.81, 10.05], [3.35, 6.82, 1.46], [6.92, 7.15, 11.87], [10.65, 5.18, 5.29], [5.61, 4.83, 8.35], [3.77, 3.63, 7.41], [11.67, 6.53, 3.11], [0.33, 3.97, 0.11], [10.63, 0.33, 1.37], [8.75, 10.49, 11.03], [3.01, 8.0, 6.74], [4.2, 8.38, 8.7], [11.63, 3.54, 3.77], [4.49, 6.74, 5.36], [0.24, 0.21, 11.72], [2.09, 9.79, 5.59], [2.38, 3.99, 10.04], [4.93, 0.41, 4.18], [9.72, 10.24, 1.06], [9.93, 7.54, 9.42], [10.49, 8.54, 7.39], [4.03, 11.31, 2.25], [0.75, 1.51, 6.39], [8.23, 5.45, 5.19], [6.15, 1.18, 9.83], [7.3, 11.98, 3.7], [10.13, 1.8, 9.24], [3.0, 4.96, 4.89], [8.33, 8.81, 6.48], [5.64, 3.01, 1.51], [11.33, 7.03, 11.23], [4.67, 7.66, 3.25], [10.2, 11.48, 5.03], [1.73, 5.49, 2.86], [11.81, 9.42, 3.7], [9.83, 5.43, 2.01], [3.84, 9.55, 10.62], [6.44, 4.7, 0.09], [6.96, 1.07, 1.57], [5.85, 3.81, 3.64], [1.54, 5.52, 7.66], [6.97, 11.87, 11.59], [6.72, 0.76, 7.52], [6.66, 3.52, 10.07], [3.15, 11.72, 8.16], [9.03, 1.92, 1.14], [11.58, 8.7, 0.94], [11.79, 0.31, 3.44], [4.03, 2.74, 4.58], [8.45, 1.6, 6.02], [11.25, 4.59, 7.43], [8.86, 8.84, 4.22], [9.03, 3.77, 10.06], [5.53, 9.53, 2.13], [6.39, 6.08, 3.7], [7.88, 3.27, 4.56], [10.34, 4.94, 11.83], [10.61, 2.28, 7.01], [2.32, 8.34, 12.0], [1.28, 1.95, 4.13], [4.11, 11.9, 10.27], [3.44, 2.88, 0.72], [7.62, 10.69, 7.77], [6.49, 8.73, 8.48], [7.4, 5.99, 7.27], [9.51, 3.31, 2.88], [7.65, 6.14, 1.73], [9.38, 5.47, 8.53], [10.92, 10.82, 7.36], [4.0, 6.23, 9.49], [1.95, 1.63, 8.37], [1.72, 10.71, 1.76], [3.28, 0.6, 0.32], [9.48, 11.53, 9.07], [7.95, 8.43, 10.27], [4.58, 0.71, 6.54]]}}, "density": {"method": "It's an input.", "g_per_cm3": 2.42}, "pressure": {"method": "The static pressure at that density, in r²SCAN+rVV10 by our DFT code.", "known_error": "It was within 1.5 GPa of VASP's in 19 films. It depends on the quench, and isn't a prediction of a deposited film's stress.", "gpa": 1.8}, "thermal_conductivity": {"method": "Calculated by the harmonic theory of Allen and Feldman, in r²SCAN+rVV10 without spin, by our plane-wave PAW DFT code. That relaxed the cell's atoms again at its volume, to 0.003 eV/Å, and found its force constants by perturbation theory, at 500 eV and the k-point (¼, ¼, ¼). They were interpolated to 4×4×4 wavevectors. The long-ranged forces of the Born charges are left out in this cell, where the filled and empty levels at that k-point, which may be a defect's, lie within 0.5 eV, and the levels there are smeared by 0.05 eV. A mode's diffusivity sums its couplings to the others by the heat flux, and we gave that sum's delta function a Gaussian's standard deviation of 1.2 meV, which is four spacings of the lower half of the modes. The modes have Bose–Einstein statistics, and the structure is frozen at every temperature. Anharmonicity, the long free paths of sound waves, any electrons' heat and a film's interfaces are left out.", "known_error": "It failed its check, and can read far too low. For 17 films of silicon nitride, silicon and carbon at room temperature, it gave a median 0.7 of the measured value, and 0.4 to 1.0 for eight in ten. It told them apart no better than one constant does. Hydrogenated silicon came out at a third of the measured value, and a bulk diamond-like carbon at under a tenth. Three carbon films read 0.8 to 1.5 at room temperature, and 0.4 to 0.9 at 100 K.", "cautions": ["Some of these results are doubtful; see the notes after them."], "at_300_k_w_per_m_k": 0.693, "along_x_y_and_z_at_300_k_w_per_m_k": [0.673, 0.658, 0.747], "by_temperature_w_per_m_k": {"100 K": 0.398, "150 K": 0.533, "200 K": 0.613, "250 K": 0.662, "300 K": 0.693, "400 K": 0.728, "500 K": 0.746, "600 K": 0.756}, "notes_on_the_results": {"cautions": ["In this cell, halving or doubling the Gaussian changes the value at 100 K by 12%."]}}, "run_times": ["r²SCAN+rVV10 relaxation, perturbation theory and Allen–Feldman sums in our DFT code (104 atoms): 698 s on 16 vCPUs (AMD EPYC)."]}